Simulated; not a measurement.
{"formula": "Sr2CaWO6", "space_group": "I4/m", "property": "electronic permittivity and Born charges", "method": {"name": "HSE06 perturbation theory, with the ions held, on the structure from r²SCAN", "program": "dft", "known_error": "In our tests of HSE06 on 19 crystals without moments, the electronic permittivity was typically 2% from the measured one, and at worst 35% too low."}, "notes": ["The indices and the reflectance, at normal incidence, hold well below the gap and above the vibrations, and the polarisability is by Clausius and Mossotti's relation. A single permittivity is a mean over directions, and the single index and the reflectance follow from the mean electronic permittivity. The principal indices are listed lowest first, and the birefringence is their spread.", "Tensors have x along a and y in the plane of a and b, and a Born tensor is that of the atom at its site's listed position, with a row for each direction of the field. An element's sites are numbered in the structure's order.", "The values leave out spin–orbit coupling.", "The remaining notes are on the crystal's structure and ground state.", "A real form can lie above another if it is made at high pressure or temperature. DFT can also misrank two forms, as r²SCAN puts rutile above anatase, and hcp Co above bcc.", "In a wide-gap oxide of Ti, V, Nb, Ta, Mo or W, the gap in r²SCAN is typically 0 to 15% below the measured edge of absorption, by our tests."], "caution": "Some of these results are doubtful; see the notes after them.", "values": {"electronic_permittivity": 3.81, "refractive_index": 1.95, "principal_refractive_indices": [1.946, 1.946, 1.965], "birefringence": 0.02, "reflectance_below_the_gap": 0.104, "electronic_polarisability_Å3_per_formula_unit": 16.0, "electronic_permittivity_tensor": [[3.79, 0, 0], [0, 3.79, 0], [0, 0, 3.86]], "born_charges_e": [{"site": "Sr", "mean": 2.53, "tensor": [[2.42, -0.08, 0], [0.08, 2.42, 0], [0, 0, 2.74]]}, {"site": "Ca", "mean": 2.95, "tensor": [[2.9, 0.31, 0], [-0.31, 2.9, 0], [0, 0, 3.04]]}, {"site": "W", "mean": 7.11, "tensor": [[7.15, -0.04, 0], [0.04, 7.15, 0], [0, 0, 7.04]]}, {"site": "O1", "mean": -2.51, "tensor": [[-1.7, -0.05, 0], [0.05, -1.7, 0], [0, 0, -4.12]]}, {"site": "O2", "mean": -2.53, "tensor": [[-3.5, -1.08, 0], [-1.08, -2.25, 0], [0, 0, -1.82]]}]}, "structure": {"cell": {"a": 5.754, "c": 8.355}, "sites": [["Sr", "4d", 0, 0.5, 0.25], ["Ca", "2a", 0, 0, 0], ["W", "2b", 0, 0, 0.5], ["O", "4e", 0, 0, 0.2694], ["O", "8h", 0.2091, 0.3366, 0]], "relaxed_in": "r²SCAN", "starting_structure": "a calculated one from the Materials Project"}, "ground_state": {"method": "r²SCAN", "program": "dft", "energy_above_hull_meV_per_atom": 17, "magnetic_order": "none"}, "notes_on_the_results": {"notes": ["The structure's stability wasn't tested in HSE06. In r²SCAN a vibration at Γ is imaginary, at 85i cm⁻¹.", "The remaining notes are on the crystal's structure and ground state.", "The crystal lies 17 meV per atom above another structure of this formula, a measured one (COD 2104688) in space group P2_1/c."]}, "run_times": {"this_property": ["HSE06 single point (10 atoms, 16 k-points): 6 s on 16 vCPUs (AMD EPYC).", "HSE06 DFPT permittivity and Born charges with their ground state, 2 runs (10 atoms): 2.4 min (16 k-points) and 9.4 min (4×4×4 k-mesh, 4×4×4 k-mesh for the field's response in a reduced basis, 288-point k-mesh for the sum of the electric susceptibility, 2×2×2 k-mesh for the exact exchange in that response) on 16 vCPUs (AMD EPYC).", "Together these used 3.2 vCPU-hours."]}}